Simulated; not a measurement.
{"formula": "Na2LiPuBr6", "space_group": "R3", "property": "magnetic ground state among collinear orders", "method": {"name": "r²SCAN+U (U = 1 eV on Pu)", "program": "dft", "known_error": "Our tests don't give its error for the magnetic order of a compound of Np or Pu, and it can choose the wrong order, or give one to a crystal that really has none."}, "notes": ["The moments are spins alone, and a site's is that within a sphere whose radius is about 0.4 of its atom's shortest bond.", "The values with spin–orbit coupling rest on a further run, with no atom moved and the spins started along c. All the others leave it out. A small change in an actinide's spin doesn't show that the coupling matters little.", "The moments on plutonium are the spins alone, without the orbital moment, which opposes the spin and is usually as large or larger. The real moments on plutonium, and their order, may be quite different, or they may vanish. With five 5f electrons plutonium's real moment is about 1 μB at most, and with six it is zero, so a larger spin here doesn't mean a larger real moment.", "With spin–orbit coupling a gap in r²SCAN+U is usually too narrow, so it needn't be nearer the real one than the gap without."], "caution": "Some of these results are doubtful; see the notes after them.", "values": {"magnetic_order": "ferromagnetic", "kind_of_order_is_decided_in_this_method": false, "net_moment_μB_per_formula_unit": 5.0, "magnetisation_T": 0.19, "site_moments_μB": {"Pu": 4.8}, "with_spin_orbit": {"sizes_of_spin_moments_μB": {"Pu": 4.64}, "net_spin_moment_μB_per_formula_unit": 4.86}, "without_it_on_the_same_k_points": {"sizes_of_spin_moments_μB": {"Pu": 4.8}, "net_spin_moment_μB_per_formula_unit": 5.0}}, "structure": {"cell": {"a": 7.278, "c": 19.702}, "sites": [["Na", "3a", 0, 0, 0], ["Na", "3a", 0, 0, 0.4962], ["Li", "3a", 0, 0, 0.1997], ["Pu", "3a", 0, 0, 0.6923], ["Br", "9b", 0.033, 0.6901, 0.267], ["Br", "9b", 0.0408, 0.3513, 0.7704]], "relaxed_in": "r²SCAN+U (U = 1 eV on Pu)", "starting_structure": "a calculated one from the Alexandria database"}, "ground_state": {"method": "r²SCAN+U", "program": "dft", "energy_above_hull_meV_per_atom": 18}, "notes_on_the_results": {"notes": ["The magnetic order is undecided, since the lowest states are too close to rank with confidence. One of them has opposed spins and no net moment, and the values are for another. The spins lie 7.3 Å or more apart and hardly couple, so they would be paramagnetic at all but the lowest temperatures.", "This is the lowest state found from eight collinear starts. With the full k-points, and relaxed only where that promised a gain, the best other state, in which the share of Pu–Pu pairs that are opposed is all at 7.27 Å and all at 7.79 Å, lies within 0.1 meV per Pu of it.", "An order of the f orbitals strains the crystal by up to 0.2% and shifts atoms by up to 0.01 Å, which is averaged out in the structure that is given. Before that averaging, Pu has 6 Br at 2.86 to 2.92 Å.", "The electrons with a U may settle in several states, and this is the lowest that a search found in this cell. The orbitals with a U have less symmetry than the starting structure, and the atoms were free to follow. A run that starts from free atoms' orbitals, with high parallel spins, ends instead in another insulating state. That lies 5 meV per atom above the lowest state that a search of the orbitals finds, with both on a starting guess that a learned potential had relaxed and DFT hadn't."]}}